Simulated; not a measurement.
{"formula": "PbI2", "space_group": "R-3m", "property": "electric field gradients and quadrupole couplings", "method": {"name": "r²SCAN+rVV10", "program": "dft", "known_error": "In our tests on 74 crystals, 83 quadrupole couplings of various elements lay typically 10% from the measured ones, and within 25% four times in five, though small ones can be far off."}, "notes": ["The gradients are for atoms at rest. Vzz is the tensor's principal value of largest size. A coupling is the size of eQVzz/h, for the isotope's tabulated quadrupole moment Q (Stone, IAEA, INDC(NDS)-0833, 2021). A site's number counts its element's sites in the structure's order.", "Spin–orbit coupling is left out, which can move the gradients at and beside Pb and I. In our tests it moved some heavy elements' by next to nothing, and Bi's in Bi₂Se₃ by over half.", "We haven't compared a gradient at Pb1 and Pb2 with measurement, so the known error doesn't cover it.", "The remaining notes are on the crystal's structure and ground state.", "Without spin–orbit coupling, the gap in r²SCAN+rVV10 of a halide of Tl or Pb is typically about 10% too narrow.", "With spin–orbit coupling a gap in r²SCAN+rVV10 is usually too narrow, so it needn't be nearer the real one than the gap without."], "structure": {"cell": {"a": 4.56, "c": 42.418}, "sites": [["Pb", "3a", 0, 0, 0], ["Pb", "3b", 0, 0, 0.5], ["I", "6c", 0, 0, 0.1223], ["I", "6c", 0, 0, 0.289]], "relaxed_in": "r²SCAN+rVV10", "starting_structure": "a measured one from the Crystallography Open Database"}, "values": {"sites": {"Pb1": {"Vzz_1e21_V_per_m2": 1.54, "asymmetry": 0.0}, "Pb2": {"Vzz_1e21_V_per_m2": 1.55, "asymmetry": 0.0}, "I1": {"Vzz_1e21_V_per_m2": 1.17, "asymmetry": 0.0, "Vzz_axis": "along c", "isotope": "127I", "quadrupole_coupling_size_MHz": 19.5, "highest_NQR_line_MHz": 5.86}, "I2": {"Vzz_1e21_V_per_m2": 1.26, "asymmetry": 0.0, "Vzz_axis": "along c", "isotope": "127I", "quadrupole_coupling_size_MHz": 21.0, "highest_NQR_line_MHz": 6.31}}}, "ground_state": {"method": "r²SCAN+rVV10", "program": "dft", "energy_above_hull_meV_per_atom": 0, "magnetic_order": "none"}, "notes_on_the_results": {"notes": ["By Löwdin's projections, I1's p orbital along the axis of Vzz holds 1.76 electrons, and the two across it 1.75 each on average; I2's p orbital along the axis of Vzz holds 1.76 electrons, and the two across it 1.75 each on average. These counts move charge from anions to cations, so they compare only between sites with like neighbours, and to about 0.03 electron. In our tests an imbalance of under 0.2 electron followed the gradient poorly."]}, "run_times": {"this_property": ["r²SCAN+rVV10 single point with electric field gradients (6 atoms, 169 k-points): 10 s on 4 vCPUs (AMD EPYC).", "r²SCAN+rVV10 single point (6 atoms, 169 k-points): 13 s on 4 vCPUs (AMD EPYC).", "Together these used 92 vCPU-seconds."]}}